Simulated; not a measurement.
{"formula": "ZrTeSe", "space_group": "C2/m", "property": "plasma frequency and Fermi velocity", "method": {"name": "r²SCAN+rVV10", "program": "The DFT code and BoltzTraP2 26.3.1", "known_error": "In our tests on 28 metals, its plasma frequencies missed the measured ones by 13% in the median and were mostly too high, most of all in the magnets Fe and FeSn, at 1.7 and 2.6 times the measured."}, "notes": ["BoltzTraP2 interpolated the bands from 914 irreducible k-points. The sums over the Fermi surface are at 300 K, without spin–orbit coupling. The plasma frequency is Drude's, unscreened. All electrons are taken to have one mean free path λ, which isn't calculated. Correlations that make electrons heavier are left out."], "caution": "Some of these results are doubtful; see the notes after them.", "structure": {"cell": {"a": 14.505, "b": 3.894, "c": 6.737, "beta": 115.69}, "sites": [["Zr", "4i", 0.2497, 0, 0.259], ["Te", "4i", 0.1119, 0, 0.7909], ["Se", "4i", 0.3667, 0, 0.6963]], "relaxed_in": "r²SCAN+rVV10", "starting_structure": "a calculated one from the Alexandria database"}, "values": {"plasma_frequency_eV": 0.48, "rms_fermi_velocity_1e5_m_per_s": 2.66, "resistivity_times_mean_free_path_1e-16_ohm_m2": 641, "lowest_plasma_frequency_eV": 0.2, "highest_plasma_frequency_eV": 0.62, "resistivity_times_mean_free_path_along_best_axis_1e-16_ohm_m2": 462, "resistivity_times_mean_free_path_along_worst_axis_1e-16_ohm_m2": null}, "ground_state": {"method": "r²SCAN+rVV10", "program": "dft", "energy_above_hull_meV_per_atom": 3, "magnetic_order": "none"}, "notes_on_the_results": {"notes": ["The plasma frequency is 0.62 eV along b, 0.52 at 2° from c and 0.20 at 2° from the normal to the bc plane, with a root mean square of 0.48. On their own k-mesh, these sums have 0.036 states per eV and atom at the Fermi level.", "The resistivity times λ is 462 × 10⁻¹⁶ Ω m² along b, 490 along c and 2100 normal to the bc plane, with a harmonic mean of 641. A product of over 999 isn't given as a value, since it is only rough, and the k-mesh's noise can make it far too low.", "In this method it has few carriers, whose number rests on a slight overlap of the bands, so these figures are only rough.", "The remaining notes are on the crystal's structure and ground state.", "The ground state's bands, in r²SCAN+rVV10, touch or overlap only slightly, and that functional can close a real gap.", "Spin–orbit coupling takes the ground state's density of states at the Fermi level from 0.04 to 0.07 per eV per atom."]}, "run_times": {"this_property": ["r²SCAN+rVV10 single point with band energies, 5 runs (6 atoms, 288 k-points): from 9 s (bands at 352 k-points) to 15 s (bands at 914 k-points) on 16 vCPUs (AMD EPYC), summing to 55 s.", "BoltzTraP2, band interpolation and Boltzmann transport, 3 runs (6 atoms, 5 bands): from 2 s (121 irreducible k-points) to 5 s (914 irreducible k-points) on 4 vCPUs (AMD EPYC), summing to 10 s.", "Together these used 15 vCPU-minutes."]}}